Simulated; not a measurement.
{"formula": "AgCuZnSiTe4", "space_group": "I-4", "property": "lattice thermal conductivity", "of": {"temperature_K": 300}, "method": {"name": "the phonons' Boltzmann equation with three-phonon, four-phonon and isotope scattering, and wave-like tunnelling between branches, on forces from r²SCAN+rVV10", "program": "The DFT code, phono3py 4.13 and FourPhonon 1.3, with our own scripts for the force constants", "known_error": "In our test of r²SCAN near 300 K on 44 crystals that are bonded in three dimensions, it lay typically 13% above single crystals' measured values and 50% above polycrystals', and one in ten was off by a factor of 2."}, "notes": ["Ag and Cu are ordered here on sites with like surroundings, over which a real sample may mix them at random. The conductivity is the ordered model's. Scattering by disorder is left out, so the disordered alloy's may be several times lower, above all where it mixes unlike masses.", "The conductivity is a mean over directions, for the perfect lattice as it is at 0 K, whether or not that survives to this temperature.", "The force constants were fitted to the forces in 178 randomly displaced supercells, with Born charges found by perturbation theory with r²SCAN.", "The strongest bonds set the cubic forces' share, which says little of a loosely held atom.", "The carriers' medians are weighted by the heat that each mode carries, and that of the free path needn't be the product of the other two. These medians follow whichever modes still carry the heat, so more scattering can raise them.", "Branches are counted from the lowest at each wavevector.", "The phonons' mesh has 1,210 wavevectors, and a listed mode's share of the heat is that of all its equivalent wavevectors together. The modes nearest Γ also stand for the longer waves that the mesh misses, so their shares, and those of the lowest frequencies, depend on the mesh. The four-phonon rates are sampled at random, so the lifetime and share of a mode that is scattered mostly that way can be far off.", "Tunnelling between branches is in the conductivity, and is left out of the shares of the heat and of the medians.", "The grains' walls are taken to scatter every phonon. The values by axis within one grain have the bulk crystal's tunnelling.", "Wavevectors q are in the reciprocal axes of the conventional cell.", "The values leave out spin–orbit coupling.", "The remaining notes are on the crystal's structure and ground state.", "The ground state's two gaps alone don't show whether spin–orbit coupling has inverted the bands.", "r²SCAN+rVV10 puts Cu's and Ag's filled d levels too high, so such a compound's gap is typically 0.6 to 1.1 eV too narrow, and can close.", "With spin–orbit coupling a gap in r²SCAN+rVV10 is usually too narrow, unless the bands are inverted, so it needn't be nearer the real one than the gap without."], "caution": "Some of these results are doubtful; see the notes after them.", "structure": {"cell": {"a": 6.038, "c": 12.176}, "sites": [["Ag", "2a", 0, 0, 0], ["Cu", "2b", 0, 0, 0.5], ["Zn", "2c", 0, 0.5, 0.25], ["Si", "2d", 0, 0.5, 0.75], ["Te", "8g", 0.228, 0.2461, 0.6266]], "relaxed_in": "r²SCAN+rVV10", "starting_structure": "a calculated one from the Open Quantum Materials Database"}, "values": {"conductivity_W_per_m_K": 2.8, "conductivity_by_axis_W_per_m_K": {"a": 3.0, "b": 3.0, "c": 2.3}, "isotopically_pure_conductivity_W_per_m_K": 2.8, "conductivity_in_100_nm_grains_W_per_m_K": 1.6, "conductivity_by_axis_within_one_100_nm_grain_W_per_m_K": {"a": 1.8, "b": 1.8, "c": 1.2}, "frequency_below_which_heat_is_carried_in_100_nm_grains_cm-1": {"50%": 39, "90%": 94}, "percent_of_heat_by_the_lowest_three_branches_in_100_nm_grains": 54, "lattice_thermal_diffusivity_mm2_per_s": 2.0, "isochoric_heat_capacity_MJ_per_m3_K": 1.42, "heat_carriers": {"median_free_path_nm": 71, "median_speed_km_per_s": 1.7, "median_lifetime_ps": 37, "percent_of_heat_capacity_that_carries_half_the_heat": 0.64}, "frequency_below_which_heat_is_carried_cm-1": {"50%": 28, "90%": 82}, "percent_of_heat_by_frequency_cm-1": {"0 to 20": 33, "20 to 30": 25, "30 to 40": 12, "40 to 50": 5, "50 to 60": 7, "60 to 70": 5, "70 to 80": 3, "80 to 90": 3, "90 to 100": 3, "over 100": 5}, "percent_of_heat_by_branch": {"1": 24, "2": 25, "3": 22, "4": 3, "5": 4, "6": 6, "7 to 24": 16}, "modes_that_carry_the_most_heat": [{"branch": 3, "at": "q = (1/11, 0, 0)", "equivalent_wavevectors": 4, "frequency_cm-1": 18, "speed_km_per_s": 3.5, "lifetime_ps": 120, "percent_of_heat": 6.2}, {"branch": 3, "at": "q = (1/11, 0, 1/5)", "equivalent_wavevectors": 8, "frequency_cm-1": 28, "speed_km_per_s": 3.5, "lifetime_ps": 51, "percent_of_heat": 4.6}, {"branch": 3, "at": "q = (0, 0, 1/5)", "equivalent_wavevectors": 2, "frequency_cm-1": 19, "speed_km_per_s": 3.5, "lifetime_ps": 130, "percent_of_heat": 3.6}, {"branch": 2, "at": "q = (1/11, 0, 0)", "equivalent_wavevectors": 4, "frequency_cm-1": 11, "speed_km_per_s": 2.1, "lifetime_ps": 200, "percent_of_heat": 3.6}, {"branch": 1, "at": "q = (1/11, 0, 0)", "equivalent_wavevectors": 4, "frequency_cm-1": 10, "speed_km_per_s": 2.0, "lifetime_ps": 140, "percent_of_heat": 2.2}, {"branch": 3, "at": "q = (1/11, 1/11, 0)", "equivalent_wavevectors": 4, "frequency_cm-1": 26, "speed_km_per_s": 3.5, "lifetime_ps": 48, "percent_of_heat": 2.1}, {"branch": 2, "at": "q = (1/11, 0, 1/5)", "equivalent_wavevectors": 8, "frequency_cm-1": 16, "speed_km_per_s": 2.0, "lifetime_ps": 68, "percent_of_heat": 2.1}, {"branch": 1, "at": "q = (1/11, 0, 1/5)", "equivalent_wavevectors": 8, "frequency_cm-1": 11, "speed_km_per_s": 1.5, "lifetime_ps": 130, "percent_of_heat": 2.0}], "heat_capacity_weighted_anharmonic_linewidth_percent_of_frequency": 2.0, "cubic_forces_at_classical_thermal_displacements_percent_of_harmonic": 22, "four_phonon_percent_of_heat_carrying_phonons_scattering": 17, "tunnelling_percent_of_conductivity": 3}, "ground_state": {"method": "r²SCAN+rVV10", "program": "dft", "energy_above_hull_meV_per_atom": 28, "magnetic_order": "none"}, "notes_on_the_results": {"notes": ["The conductivity would be 21% higher without four-phonon scattering, and 1% lower in the relaxation-time approximation.", "Our own correction for the longest sound waves, which phono3py's mesh samples poorly, gives 14% of the conductivity.", "Tunnelling isn't calculated again for the mean values without four-phonon scattering, with one isotope of each element and in grains, but is held at 0.08 W/(m K).", "By the fitted force constants, the lowest optical mode at Γ is 42 cm⁻¹, moving the atoms mostly perpendicular to c, with 51% of its kinetic energy on Te, 27% on Ag and 17% on Zn; and the lowest mode of the waves that double the cell, at q = (1/2, 1/2, 0), is 30 cm⁻¹, moving the atoms mostly perpendicular to c, with 50% of its kinetic energy on Te, 39% on Ag and 11% on Cu. Under 40 cm⁻¹ the fit can be off by tens of cm⁻¹, and can hide a weak instability.", "A separate calculation of its harmonic spectrum, by frozen waves, found no imaginary mode at its own wavevectors."]}, "run_times": {"this_property": ["Drawing of randomly displaced supercells: 2 s on 4 vCPUs (Intel Xeon).", "r²SCAN+rVV10 single point, 104 runs: from 24 s (32 atoms, 16 k-points) to 4.7 min (40 atoms, 32 k-points) on 4 vCPUs, summing to 2.6 h.", "r²SCAN+rVV10 single point, 25 runs: from 3 s (32 atoms, 3×3×3 k-mesh) to 5 s (40 atoms, 60 k-points) on one H100 GPU, summing to 94 s.", "r²SCAN+rVV10 single point, 53 runs: from 11 s (32 atoms, 18 k-points) to 1.7 min (32 atoms, 32 k-points) on 16 vCPUs, summing to 22 min.", "r²SCAN DFPT permittivity and Born charges with their ground state (8 atoms, 200 k-points, further k-points of its own for the field's response): 10 min on 16 vCPUs (Intel Xeon).", "phono3py and FourPhonon, phonon Boltzmann transport with three-phonon scattering and randomly sampled four-phonon processes, after a fit of force constants to given forces (8 atoms, 1,210 three-phonon q-points): 3.5 min on 16 vCPUs (Intel Xeon).", "Together these used 20 vCPU-hours and 94 s of an H100."]}}